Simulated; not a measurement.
{"formula": "NpBe2Si2", "space_group": "P4/nmm", "property": "plasma frequency and Fermi velocity", "method": {"name": "r²SCAN", "program": "The DFT code and BoltzTraP2 26.3.1", "known_error": "In our tests on 28 metals, its plasma frequencies missed the measured ones by 13% in the median and were mostly too high, most of all in the magnets Fe and FeSn, at 1.7 and 2.6 times the measured."}, "notes": ["BoltzTraP2 interpolated the bands from 1690 irreducible k-points. The sums over the Fermi surface are at 300 K, without spin–orbit coupling, averaged over magnetic domains. The plasma frequency is Drude's, unscreened. All electrons are taken to have one mean free path λ, which isn't calculated. Correlations that make electrons heavier are left out.", "In reality an actinide's 5f bands are much changed by spin–orbit coupling and by correlation, which are left out, so these figures are only a rough guide wherever those bands reach the Fermi level.", "These are the figures of the magnetic order that is given, and can change much with that order.", "The remaining notes are on the crystal's structure and ground state.", "A partly filled 5f shell has several states in r²SCAN, and a calculation can end in one that is up to 0.1 eV per atom above the lowest, with another gap and another ranking of the magnetic orders. In our tests, r²SCAN's volumes for metals with moments on uranium, plutonium or americium ran from 6% too small to 15% too large.", "The ground state's moments on neptunium are the spins alone, without the orbital moments that spin–orbit coupling brings. The real moments on neptunium, and their order, may be quite different, and in many such metals they vanish.", "DFT can miss strong correlation in the 5f bands of neptunium, so the real states at the Fermi level may be quite different.", "r²SCAN can give a metal moments that are too large, or that the real one lacks, and can choose the wrong order."], "caution": "The crystal's structure or ground state is in some doubt; see the notes after the results.", "values": {"plasma_frequency_eV": 4.16, "rms_fermi_velocity_1e5_m_per_s": 5.34, "resistivity_times_mean_free_path_1e-16_ohm_m2": 17.3, "lowest_plasma_frequency_eV": 2.49, "highest_plasma_frequency_eV": 4.78, "resistivity_times_mean_free_path_along_best_axis_1e-16_ohm_m2": 13.5, "resistivity_times_mean_free_path_along_worst_axis_1e-16_ohm_m2": 40.2, "spin_polarisation_of_current_percent": -17}, "structure": {"origin_choice": 2, "cell": {"a": 3.928, "c": 9.301}, "sites": [["Np", "2c", 0.25, 0.25, 0.2511], ["Be", "2a", 0.75, 0.25, 0], ["Be", "2c", 0.25, 0.25, 0.6278], ["Si", "2b", 0.75, 0.25, 0.5], ["Si", "2c", 0.25, 0.25, 0.8696]], "relaxed_in": "r²SCAN", "starting_structure": "a calculated one from the Open Quantum Materials Database"}, "ground_state": {"method": "r²SCAN", "program": "dft", "energy_above_hull_meV_per_atom": 16, "magnetic_order": "ferromagnetic", "kind_of_order_is_decided_in_this_method": false}, "notes_on_the_results": {"notes": ["The plasma frequency is 4.78 eV in the ab plane and 2.49 along c, with a root mean square of 4.16.", "The resistivity times λ is 13.5 × 10⁻¹⁶ Ω m² in the ab plane and 40.2 along c, with a harmonic mean of 17.3.", "The mean plasma frequency is 2.67 eV for the majority spin and 3.19 eV for the minority spin, which add in squares. In these sums the two spins have 0.23 and 0.11 states per eV and atom, with root-mean-square velocities of 4.17 and 7.18 × 10⁵ m/s. With one relaxation time, the current's spin polarisation is 17%, in favour of the minority spin.", "The remaining notes are on the crystal's structure and ground state.", "The magnetic order is undecided, since an order that lay near or below parallel spins in rougher runs has no final run on this structure.", "A distortion to a lower symmetry strains the crystal by up to 0.3%, which is averaged out in the structure that is given."]}, "run_times": {"this_property": ["r²SCAN single point with band energies, 9 runs (10 atoms, 600 k-points, spin-polarised): from 18 s (bands at 100 k-points) to 96 s (bands at 564 k-points) on 16 vCPUs, summing to 8.6 min.", "BoltzTraP2, band interpolation and Boltzmann transport, 4 runs (10 atoms): from 10 s (13 bands, 100 irreducible k-points) to 31 s (15 bands, 1,690 irreducible k-points) on 4 vCPUs, summing to 63 s.", "Together these used 2.4 vCPU-hours."]}}